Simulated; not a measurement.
{"formula": "HfGeO4", "space_group": "I4_1/a", "property": "the elastic constants, and the bulk, shear and Young's moduli", "method": {"name": "small strains, starting from the crystal as relaxed in vdW-DF-cx", "program": "VASP 6.6.1", "run_in": "vdW-DF-cx", "as_run": ["VASP strained the relaxed crystal, in vdW-DF-cx."], "in_general": "The cell is strained slightly along each independent direction, its atoms are relaxed, and the elastic constants are read from the stresses, in the ground state's own method and magnetic order. The moduli are Hill's means for a dense polycrystal at 0 K. They say how a perfect crystal gives at first, and nothing of when it yields or breaks. Our DFT code, VASP or ABINIT gives the forces and stresses, and our own scripts fit the constants to them. Outside our DFT code they also relax the atoms, and they correct VASP's stress for its cutoff."}, "notes": ["VASP strained the relaxed crystal, in vdW-DF-cx."], "structure": {"origin_choice": 2, "cell": {"a": 4.858, "c": 10.488}, "sites": [["Hf", "4a", 0, 0.25, 0.125], ["Ge", "4b", 0, 0.25, 0.625], ["O", "16f", 0.1737, 0.0188, 0.2921]], "relaxed_in": "vdW-DF-cx", "starting_structure": "a measured one from the Crystallography Open Database"}, "values": {"bulk_modulus_in_GPa": 235, "shear_modulus_in_GPa": 99, "Young's_modulus_in_GPa": 260}, "notes_on_the_results": {"notes": ["Elastic constants in GPa (atoms relaxed under strains of about 1%, x along a and y in the plane of a and b): C₁₁ = 429, C₁₂ = 178, C₁₃ = 143, C₃₃ = 346, C₄₄ = 81.5, C₆₆ = 100, C₁₆ = 27.0.", "A polycrystal, by Hill's mean: bulk modulus 235 GPa, shear modulus 99.0 GPa, Young's modulus 260 GPa, Poisson's ratio 0.31."]}, "run_times": {"this_calculation": ["The learned potential PET-OMat, finite-difference Hessian to precondition DFT's relaxation, 5 runs (12 atoms): 7 to 10 s each on 4 vCPUs (AMD EPYC), summing to 46 s.", "VASP, vdW-DF-cx relaxation in a fixed cell for the elastic constants, 5 runs (12 atoms, 144 k-points): from 88 s (2 steps) to 5.8 min (3 steps) on 16 vCPUs, summing to 22 min.", "Together these used 5.8 vCPU-hours."]}}